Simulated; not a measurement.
{"formula": "K3CePm2Se6", "space_group": "C2/m", "property": "magnetic ground state among collinear orders", "method": {"name": "r²SCAN+rVV10", "program": "our DFT code", "known_error": "On compounds of Ce, Yb and the actinides in our tests, it told rightly whether a magnet has a net moment or is an antiferromagnet in 29 of 41, and gave moments to 30 of 43 that have no magnetic order. Its competing phases and elements may have used any of our builds. Put on one zero, their energies agreed within 0.13 meV per atom in nine of ten, but about one magnetic run in fifty ended in another state."}, "notes": ["The moments are spins alone, and a site's is that within a sphere whose radius is about 0.4 of its atom's shortest bond.", "Pm is calculated as trivalent, with its 4f electrons held in the core, so their moment and levels are left out. Its PAW file is pslibrary's, regenerated with an added f projector that was set by agreement with VASP.", "r²SCAN leaves the 4f electron of trivalent Ce at the Fermi level, which can make an insulator a metal. A partly filled 4f shell has several states in r²SCAN, and a calculation can end in one that is up to 0.1 eV per atom above the lowest.", "The moment on Ce is the spin alone, without the orbital moment, which opposes the spin and is usually larger."], "caution": "Some of these results are doubtful; see the notes after them.", "values": {"magnetic_order_without_the_4f_moments_of_Pm": "ferromagnetic", "kind_of_order_is_decided_in_this_method": false, "net_moment_without_the_4f_moments_of_Pm_μB_per_formula_unit": 1.0, "magnetisation_without_the_4f_moments_of_Pm_T": 0.032, "site_moments_without_the_4f_moments_of_Pm_μB": {"Ce": 1.01}, "list_of_orders": [{"order": "spins opposed in 2/3 of the Ce–Ce pairs at 7.47 Å and none at 7.96 Å", "energy_meV_per_magnetic_atom": -69}, {"order": "parallel spins", "energy_meV_per_magnetic_atom": 0}, {"order": "spins opposed in none of the Ce–Ce pairs at 7.47 Å and all at 7.96 Å", "energy_meV_per_magnetic_atom": 0.0}, {"order": "spins opposed in 2/3 of the Ce–Ce pairs at 7.47 Å and all at 7.96 Å", "energy_meV_per_magnetic_atom": 0.0}]}, "structure": {"cell": {"a": 7.466, "b": 12.931, "c": 7.955, "beta": 108.23}, "sites": [["K", "2a", 0, 0, 0], ["K", "4g", 0, 0.3339, 0], ["Ce", "2d", 0, 0.5, 0.5], ["Pm", "4h", 0, 0.1667, 0.5], ["Se", "4i", 0.2346, 0, 0.7132], ["Se", "8j", 0.2393, 0.3318, 0.7133]], "relaxed_in": "r²SCAN+rVV10", "starting_structure": "a calculated one from the Alexandria database"}, "ground_state": {"method": "r²SCAN+rVV10", "program": "our DFT code", "energy_above_hull_meV_per_atom": 0}, "notes_on_the_results": {"notes": ["By their coarse meshes of k-points, the list's energies can be several meV off.", "The magnetic order is undecided, since the lowest states are too close to rank with confidence. One of them has opposed spins and no net moment, and the values are for another.", "This is the lowest state found from seven collinear starts. The list's distances and energies, per Ce, are from rougher runs with fewer k-points, on the structure relaxed from parallel spins. With the full k-points, and relaxed only where that promised a gain, the best other state lies 0.8 meV per Ce higher. The list leaves out further states, from +0.2 up.", "The rougher runs and the final ones disagree by far more than their k-points explain, so they probably reached different fillings of the orbitals. So the differences from parallel spins in the list aren't couplings of the spins, and the order is in doubt.", "Beside the open 4f shell of trivalent Ce, the gap in r²SCAN+rVV10 usually opens at the 4f levels, and one of this size was typically a third of HSE06's in our tests."]}}